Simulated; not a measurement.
{"formula": "Pm(CN2)Cl", "space_group": "P2_1/m", "property": "refractive index and optical absorption", "method": {"name": "r²SCAN by independent particles, moved to HSE06's gap, without excitons, local fields, phonons or spin–orbit coupling", "program": "our DFT code", "known_error": "We have no test with 4f electrons held in the core, and in our tests on 54 other crystals with direct gaps over 1.2 eV, it missed the refractive index measured below the gap by 3% on average."}, "notes": ["Local fields, which are strong in a molecule or a molecular ion, would lower the index most along its bonds, and can halve the birefringence. The 4f electrons of Pm are held in the core, so every transition from or to them is missing, and the real crystal can absorb light below these onsets.", "The onsets rest on HSE06's gap, which is too narrow in such halides, and leave out excitons, which lower a real edge and so take back part of that error. In our tests on five, that gap lay from 1.5 eV under the measured edge of absorption to 0.3 above it.", "Coordinates of k are in the reciprocal axes of the conventional cell.", "The remaining notes are on the crystal's structure and ground state.", "Pm is calculated as trivalent, with its 4f electrons held in the core, so their moment and levels are left out. Its PAW file is pslibrary's, regenerated with an added f projector that was set by agreement with VASP.", "The gap in r²SCAN is usually too narrow, but the 4f levels that are left out, above all Pr's and Tb's, can really lie inside a wide gap, and make the real one narrower still."], "structure": {"cell": {"a": 5.318, "b": 3.858, "c": 7.457, "beta": 99.54}, "sites": [["Pm", "2e", 0.1692, 0.25, 0.2357], ["C", "2e", 0.3491, 0.25, 0.8586], ["N", "2e", 0.1241, 0.25, 0.8829], ["N", "2e", 0.57, 0.25, 0.8385], ["Cl", "2e", 0.7482, 0.25, 0.4617]], "relaxed_in": "r²SCAN", "starting_structure": "a calculated one from the Alexandria database"}, "values": {"refractive_index_at_long_wavelengths": 2.09, "electronic_permittivity": 4.39, "refractive_index_at_589_nm": 2.15, "refractive_index_at_589_nm_by_polarisation": {"nearly perpendicular to the ab plane": 1.97, "along b": 1.98, "at 10° from a": 2.46}, "birefringence_at_long_wavelengths": 0.446, "birefringence_at_589_nm": 0.495, "abbe_number": 28, "onset_of_direct_absorption_at_1_per_μm_eV": 4.91, "onset_above_band_gap_eV": 0.37, "onset_of_direct_absorption_at_10_per_μm_eV": 4.98, "direct_absorption_at_589_nm_per_μm": 0, "efficiency_of_an_ideal_solar_cell_0.5_μm_thick_by_direct_absorption_percent": 0.0}, "ground_state": {"method": "r²SCAN", "program": "our DFT code", "energy_above_hull_meV_per_atom": 0, "magnetic_order_without_4f_moments": "none"}, "notes_on_the_results": {"notes": ["Every transition is moved up by 0.82 eV, which makes the least direct gap 4.91 eV, as in HSE06. The band gap in HSE06 is 4.54 eV, and without phonons nothing is absorbed between the two.", "The transition across r²SCAN's least direct gap, at a point near k = (0.39, 0, −0.14), is weak: its Kane energy 2|p|²/m is 0.56 eV, as a mean over polarisations. The first transition at that point whose mean Kane energy is 1 eV or more lies 0.86 eV higher. But absorption is strong just above that gap, so the transition across the least direct gap doesn't describe the edge.", "The polarisations' onsets lie close together: their spread, from where one reaches 1 per μm to where all do, is 0.04 eV.", "Up to 12 eV, the mean ε₂, smoothed by 0.1 eV, has a peak of 7.2 at 6.7 eV."]}, "run_times": {"this_property": ["Our DFT code, HSE06 single point with band energies (10 atoms, 36 k-points, bands at 5 k-points): 41 s on 16 vCPUs (Intel Xeon).", "Our DFT code, r²SCAN single point with independent-particle optics (10 atoms, 120 k-points, 60-point k-mesh for the optics, 75 bands, k·p interpolation between the k-points): 48 s on 4 vCPUs (Intel Xeon).", "Our DFT code, r²SCAN single point with independent-particle optics (10 atoms, 120 k-points, 1 k-point for the optics, 29 empty bands): 16 s on 4 vCPUs (Intel Xeon).", "Together these used 15 vCPU-minutes."]}}